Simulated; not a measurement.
{"formula": "C2H8NO2P", "space_group": "P2_1/c", "property": "Bader charges", "method": {"name": "r²SCAN+rVV10, with Bader's analysis of the density", "program": "our DFT code", "known_error": "In our tests on over 100 crystals, our DFT code's and VASP's mean charges of an element differed by 0.01 e in the median, and by about 0.3 e at most, in perchlorates, where our DFT code's match a calculation with all the electrons."}, "notes": ["Sites are numbered by element in the order of the structure's list, and are given only where an element's atoms differ by 0.05 e or more.", "A Bader charge is not an oxidation state: in a salt it's usually smaller, and in an alloy it also counts how the atoms share the space.", "Our own script averages the atoms' charges, and gives any maximum of the density on a bond between two like atoms of a non-metal or metalloid to those atoms.", "The remaining notes are on the crystal's structure and ground state.", "In a crystal of molecules, the gap in r²SCAN+rVV10 was typically 35 to 45% narrower than by G₀W₀ in our tests."], "structure": {"cell": {"a": 5.848, "b": 6.115, "c": 13.043, "beta": 99.69}, "sites": [["C", "4e", 0.1391, 0.2296, 0.1431], ["C", "4e", 0.2828, 0.719, 0.9942], ["H", "4e", 0.1423, 0.0918, 0.6475], ["H", "4e", 0.1808, 0.7538, 0.0553], ["H", "4e", 0.2176, 0.1789, 0.0766], ["H", "4e", 0.2337, 0.2302, 0.3045], ["H", "4e", 0.2527, 0.5235, 0.7511], ["H", "4e", 0.2787, 0.5434, 0.9785], ["H", "4e", 0.4526, 0.1663, 0.2377], ["H", "4e", 0.4622, 0.7291, 0.5199], ["P", "4e", 0.1615, 0.6337, 0.3787], ["O", "4e", 0.1667, 0.1097, 0.8988], ["O", "4e", 0.2707, 0.7061, 0.2862], ["N", "4e", 0.2768, 0.1439, 0.2406]], "relaxed_in": "r²SCAN+rVV10", "starting_structure": "a calculated one from the Materials Project"}, "values": {"mean_charges_e": {"C": -0.56, "H": 0.24, "P": 3.47, "O": -1.54, "N": -1.21}, "charges_of_unlike_sites_e": {"C1": -0.34, "C2": -0.79, "H1": 0.08, "H2": 0.09, "H3": 0.1, "H4": 0.53, "H5": 0.51, "H6": 0.04, "H7": 0.52, "H8": 0.08}, "mean_basin_volumes_Å3": {"C": 11.6, "H": 4.7, "P": 4.1, "O": 17.9, "N": 14.1}}, "ground_state": {"method": "r²SCAN+rVV10", "program": "our DFT code", "energy_above_hull_meV_per_atom": 57, "magnetic_order": "none"}, "run_times": {"this_property": ["Our DFT code, r²SCAN+rVV10 single point with Bader charges (56 atoms, 96 k-points): 31 s on 16 vCPUs (AMD EPYC)."]}}